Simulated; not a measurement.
{"formula": "Ra2(NO3)(OH)3", "space_group": "P-62m", "property": "relaxed structure and formation energy", "method": {"name": "r²SCAN", "program": "dft", "known_error": "On oxides and halides in our tests, it missed measured formation enthalpies by 0.07 eV per atom and volumes by 1% on average."}, "notes": ["A learned potential took the relaxation's first steps, and DFT finished it. No distortion of lower symmetry was looked for, except any that an order of spins or orbitals brings, so the crystal may be unstable against one.", "The values with spin–orbit coupling rest on a further run, with no atom moved. All the others leave it out.", "The hull is built from a list of measured and predicted phases of these elements, in the same method. Most of those were relaxed by a learned potential and then loosely by DFT, which in a few left the potential's cell as it was.", "The formation energy leaves out zero-point energy, which matters with so much hydrogen.", "A label such as O1 counts that element's sites, in the structure's order.", "The formation energy is relative to bcc Ra, N₂ molecules, H₂ molecules and O₂ molecules.", "Our list of phases has no other structure of this formula, so none was compared.", "Nearly all the compounds of Ra from which the hull is built are copies of like elements' compounds, so a missing competing phase is likelier than usual.", "Radium has no stable isotope, so this crystal is radioactive.", "The gap in r²SCAN is typically 20 to 30% too narrow, by our tests.", "With spin–orbit coupling a gap in r²SCAN is usually too narrow, so it needn't be nearer the real one than the gap without."], "structure": {"cell": {"a": 7.114, "c": 3.939}, "sites": [["Ra", "2c", "1/3", "2/3", 0], ["N", "1a", 0, 0, 0], ["H", "3g", 0.3088, 0, 0.5], ["O", "3f", 0.8238, 0, 0], ["O", "3g", 0.4445, 0, 0.5]], "relaxed_in": "r²SCAN", "before_relaxation": {"source": "a guess, made by putting other elements into another crystal's structure, with its cell estimated from like compounds, by learned potentials and a fit to DFT's volumes", "space_group": "P-62m", "cell": {"a": 7.058, "c": 3.974}, "sites": [["Ra", "2c", "1/3", "2/3", 0], ["N", "1a", 0, 0, 0], ["H", "3g", 0.3187, 0, 0.5], ["O", "3f", 0.8222, 0, 0], ["O", "3g", 0.4563, 0, 0.5]]}}, "values": {"formation_energy_eV_per_atom": -1.605, "energy_above_hull_meV_per_atom": 0, "cohesive_energy_eV_per_atom": 4.25, "band_gap_eV": 3.01, "gap_is_direct": true, "least_direct_gap_eV": 3.01, "density_g_per_cm3": 5.43, "volume_Å3_per_atom": 14.39, "magnetic_order": "none", "formation_energy_with_spin_orbit_eV_per_atom": -1.604, "band_gap_with_spin_orbit_eV": 2.86, "least_direct_gap_with_spin_orbit_eV": 2.86, "dimensions_of_bonding": 3, "is_polar": false, "nearest_neighbours_Å": {"H–O": 0.97, "N–O": 1.25, "Ra–O": 2.87}, "neighbours": {"Ra": "9 O (6 at 2.87 and 3 at 3.09 Å) [RaO₉ tricapped trigonal prism]", "N": "3 O at 1.25 Å", "H": "1 O at 0.97 Å, facing 4 O at 2.74 Å (O–H···O 125°, beyond van der Waals contact)", "O1": "1 N at 1.25 Å and 2 Ra at 3.09 Å", "O2": "1 H at 0.97 Å and 4 Ra at 2.87 Å"}, "shortest_distances_of_other_pairs_Å": {"Ra–Ra": 3.94}, "lowest_mixture_of_other_formulas": [{"formula": "Ra(OH)2", "space_group": "P2_1/c", "share_of_atoms": 0.625, "formation_energy_eV_per_atom": -1.869, "structure_is_by_analogy": true}, {"formula": "Ra(NO3)2", "space_group": "Pa-3", "share_of_atoms": 0.375, "formation_energy_eV_per_atom": -1.159, "structure_is_by_analogy": true}], "energy_above_that_mixture_meV_per_atom": -3}, "notes_on_the_results": {"notes": ["Through its 9 O, Ra shares faces with 5 Ra, and corners with 6 Ra and 3 N. Through its 3 O, N shares corners with 6 Ra.", "The relaxed crystal is itself among the listed phases, one built by analogy with a form of Ba₂NH₃O₆.", "No moments survive from a start with parallel spins.", "The band gap is direct, at A."]}, "run_times": {"relaxation_and_ground_state": ["The learned potential PET-MAD, first guess at the structure, which DFT may not use (12 atoms): 13 s on 4 vCPUs (AMD EPYC).", "r²SCAN single point, 3 runs (12 atoms): from 12 s (45 k-points) to 37 s (96 k-points, spin-polarised) on 4 vCPUs (Intel Xeon), summing to 72 s.", "r²SCAN relaxation (12 atoms, 96 k-points, 6 steps): 41 s on 4 vCPUs (AMD EPYC).", "r²SCAN single point with band energies, 2 runs (12 atoms, 96 k-points): 21 s (bands at 11 k-points) and 25 s (bands at 54 k-points) on 4 vCPUs (Intel Xeon).", "r²SCAN+SOC single point with band energies (12 atoms, 45 k-points, bands at 7 k-points): 77 s on 4 vCPUs (Intel Xeon).", "r²SCAN+SOC single point with band energies (12 atoms, 45 k-points, with a search for the band edges over many further k-points): 46 s on 16 vCPUs (Intel Xeon).", "Together these used 29 vCPU-minutes."]}}